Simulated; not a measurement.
{"formula": "CuInF5", "space_group": "C2/c", "property": "magnetic ordering temperature, exchange couplings and magnons", "method": {"name": "r²SCAN+U (U = 3 eV on Cu) fit to collinear orders' energies, with a classical Monte Carlo", "program": "The DFT code and UppASD 6.0.2", "known_error": "Our tests had too few crystals with such spins to give its error."}, "notes": ["These values belong to the calculated collinear order, which may well not be the real one, and another order would have others.", "The couplings are from the energies of collinear orders, with the relaxed crystal held. 20 runs were made, in cells of up to 28 atoms. The k-meshes have 24 to 48 points.", "The Curie–Weiss temperature is much rougher than an ordering temperature, and can have the wrong sign where couplings compete.", "With the same couplings, quantum spins S would have mean-field and Curie–Weiss temperatures (S + 1)/S times as large as these classical ones.", "With a U the couplings and magnons may still be too strong. Classical spins order too low, which can hide that in the temperature.", "The remaining notes are on the crystal's structure and ground state.", "In our tests on five chlorides and bromides, the gap in r²SCAN with a U was up to 1.5 eV too narrow. We have tested no fluoride, whose gap may be several eV too narrow.", "r²SCAN+U can choose the wrong magnetic order, or give one to a crystal that really has none."], "caution": "Some of these results are doubtful; see the notes after them.", "values": {"neel_temperature_K": null}, "structure": {"cell": {"a": 8.38, "b": 6.92, "c": 6.944, "beta": 111.92}, "sites": [["Cu", "4a", 0, 0, 0], ["In", "4e", 0, 0.4434, 0.25], ["F", "4e", 0, 0.1229, 0.25], ["F", "8f", 0.0203, 0.3274, 0.9631], ["F", "8f", 0.2364, 0.0544, 0.6344]], "relaxed_in": "r²SCAN+U (U = 3 eV on Cu)", "starting_structure": "a calculated one from the Alexandria database"}, "ground_state": {"method": "r²SCAN+U", "program": "dft", "energy_above_hull_meV_per_atom": 30, "magnetic_order": "antiferromagnetic"}, "notes_on_the_results": {"notes": ["Without a U, this fit gave KCuF₃ five times its measured temperature, so with spins on Cu none of the figures below is given as a value.", "They are fitted to E = −Σ J e·e over pairs of unit vectors, so a positive J favours parallel spins. There are 7 couplings, out to 7.5 Å, which take in those of longer bonds. Of the couplings, 4 are too small to tell from none, and taken as none. The fit has no separate term for 2 bonds within that reach, the shortest at 7.24 Å, so their couplings are either missing or taken in by others. The fit misses the energies by 0.03 meV per spin, where those energies span 8.6 meV per spin. The spins are Cu 1.0 μB, by the orders' net moments.", "The chief couplings in meV, each with the first atom's number of such neighbours and how their spins lie: Cu–Cu −4.11 (2 at 3.47 Å, opposed), −0.17 (2 at 5.43 Å, parallel), −0.04 (4 at 5.54 Å, opposed).", "All of one atom's couplings add up to: Cu +8.07 meV. In such a sum each counts as positive where it favours this order. In the model, parallel spins lie 8.4 meV per spin above this order, with the structure held.", "Cooled in UppASD, the model ends in another collinear order, 0.16 meV per spin below this order. That gain is 3.7% of the cooled state's energy. In that state the Cu–Cu pairs at 5.43 Å that are parallel in this order have a mean cosine of −1.00, and the Cu–Cu pairs at 5.54 Å that are opposed in this order have a mean cosine of +1.00.", "In a classical Monte Carlo (UppASD) the cooled state orders at 6.0 K, against 32 K in mean field. That state isn't the collinear order that was calculated. Its couplings of over a twentieth of the strongest join the spins only into chains. The Monte Carlo's figure then rests on what little holds the order together, and on the shape of the sample that was simulated, so it isn't given as a value. Whether and where the real crystal orders would also depend on quantum fluctuations and on the anisotropy, which is left out. The Curie–Weiss temperature is −34 K for these classical spins."]}, "run_times": {"this_property": ["r²SCAN+U single point, 2 runs (14 atoms, 48 k-points, spin-polarised): 14 to 18 s each on 4 vCPUs (AMD EPYC).", "r²SCAN+U single point, 18 runs (28 atoms, spin-polarised): from 9 s (24 k-points) to 16 s (30 k-points) on 16 vCPUs (AMD EPYC), summing to 3.8 min.", "UppASD, classical Heisenberg Monte Carlo temperature scan with the model's ground state (2 spins and 8 couplings per cell, supercells of some thousands of spins): 43 s on 16 vCPUs (AMD EPYC).", "Together these used 74 vCPU-minutes."]}}